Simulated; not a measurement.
{"formula": "Ag2ScGaSe4", "space_group": "I-4", "property": "lattice thermal conductivity", "of": {"temperature_K": 300}, "method": {"name": "the phonons' Boltzmann equation with three-phonon, four-phonon and isotope scattering, and wave-like tunnelling between branches, on forces from r²SCAN+rVV10", "program": "The DFT code, phono3py 4.13 and FourPhonon 1.3, with our own scripts for the force constants", "known_error": "In our tests near 300 K, some in PBEsol, crystals that were too anharmonic for this method or had imaginary modes came out at 0.3 to 4 times the measured value."}, "notes": ["The crystal is taken as perfectly ordered, and any mixing of its elements on one kind of site, as in a solid solution, would usually lower the conductivity, and greatly if their masses differ widely.", "An element's sites are numbered in the order in which the structure lists them.", "Wavevectors q are in the reciprocal axes of the conventional cell.", "The remaining notes are on the crystal's structure and ground state.", "r²SCAN+rVV10 puts Cu's and Ag's filled d levels too high, so such a compound's gap is typically 0.6 to 1.1 eV too narrow, and can close."], "caution": "Some of these results are doubtful; see the notes after them.", "values": {"conductivity_W_per_m_K": null}, "structure": {"cell": {"a": 5.967, "c": 11.615}, "sites": [["Ag", "2a", 0, 0, 0], ["Ag", "2c", 0, 0.5, 0.25], ["Sc", "2b", 0, 0, 0.5], ["Ga", "2d", 0, 0.5, 0.75], ["Se", "8g", 0.2278, 0.263, 0.63]], "relaxed_in": "r²SCAN+rVV10", "starting_structure": "a calculated one from the Alexandria database"}, "ground_state": {"method": "r²SCAN+rVV10", "program": "dft", "energy_above_hull_meV_per_atom": 101, "magnetic_order": "none"}, "notes_on_the_results": {"notes": ["The conductivity isn't settled, since at 300 K the calculated widths of its phonons are on average 9.3% of their frequencies, and we trust this perturbation theory only up to 8%. Without four-phonon scattering, whose calculated rates are unsure once they are so high, the mean width would be 5.9%. The fitted force constants give no imaginary phonon.", "The solution itself came to 0.41 W/(m K), as a mean over directions. That and the figures below may be far off, and count as no values. In our tests, crystals that were too anharmonic mostly came out at 0.4 to 0.9 times their measured conductivities, but CuI at 4 times. The force constants were fitted to the forces in 178 randomly displaced supercells, with Born charges found by perturbation theory with r²SCAN.", "By direction, the solution came to 0.41 W/(m K) in the plane of a and b, and 0.41 along c.", "The heat capacity is 1.52 MJ/(m³ K). In displacements as large as classical thermal motion's, the cubic forces are 23% of the harmonic ones. The strongest bonds set that figure, which says little of a loosely held atom. Over all the modes, most of which carry little heat, the phonons' widths are on average 9.3% of their frequencies, and would be 5.9% without four-phonon scattering. Four-phonon collisions make 40% of the scattering of those that carry the heat.", "Half of the heat is carried by phonons below 33 cm⁻¹, and nine tenths below 110, in a spectrum that reaches 307 and whose widest gap runs from 207 to 236. Half is carried by free paths of over 2.1 nm, in modes that hold 2.2% of the heat capacity. Half is carried by phonons that are faster than 1.2 km/s, and half by those that live longer than 1.9 ps. These medians follow whichever modes still carry the heat, so more scattering can raise them.", "By frequency, in steps of 20 cm⁻¹ from zero, the shares of the heat are 26, 31, 11, 8, 12, 3, 1, 1, 1 and 2%, with 3% above 200. By branch, counted from the lowest at each wavevector, the first 6 carry 16, 13, 7, 7, 20 and 5%, and the other 18 together 32%.", "These are the 8 modes with the largest shares of the heat on this mesh of 1,210 wavevectors, each with its number of equivalent wavevectors, its frequency, speed and lifetime, and their joint share: branch 1 at q = (1/11, 0, 0), ×4, 7 cm⁻¹, 1.4 km/s, 61 ps, 5.2%; branch 5 at q = (0, 0, 1/5), ×2, 21 cm⁻¹, 3.4 km/s, 15 ps, 4.5%; branch 5 at q = (1/11, 0, 1/5), ×8, 28 cm⁻¹, 3.0 km/s, 5.0 ps, 3.8%; branch 5 at q = (1/11, 1/11, 0), ×4, 27 cm⁻¹, 3.4 km/s, 6.8 ps, 3.1%; branch 2 at q = (1/11, 0, 0), ×4, 7 cm⁻¹, 1.4 km/s, 24 ps, 2.2%; branch 1 at q = (1/11, 0, 1/5), ×8, 9 cm⁻¹, 1.0 km/s, 20 ps, 1.9%; branch 1 at q = (1/11, 1/11, 0), ×4, 8 cm⁻¹, 1.1 km/s, 40 ps, 1.8%; branch 2 at q = (1/11, 0, 1/5), ×8, 13 cm⁻¹, 1.5 km/s, 8.3 ps, 1.6%. The modes nearest Γ also stand for the longer waves that the mesh misses, so their shares, and those of the lowest frequencies, depend on the mesh. The four-phonon rates are sampled at random, so the lifetime and share of a mode that is scattered mostly that way can be far off.", "It would be 57% higher without four-phonon scattering, the same with one isotope of each element, and 1% lower by relaxation times, which treat every collision as resisting the flow. Tunnelling between modes gives 37% of it, or 0.15 W/(m K), which is left out of the shares of the heat above. Our own correction for the longest sound waves, which phono3py's mesh samples poorly, gives 7% of the conductivity. In grains of 100 nm, whose walls scatter every phonon, it is 0.39 W/(m K), or 95% as much. That includes 0.15 W/(m K) of tunnelling, which was calculated again with the walls' scattering added to the modes' widths. Of the heat in those grains, tunnelling aside, half is carried below 36 cm⁻¹ and nine tenths below 117, and the lowest three branches carry 33%. Tunnelling isn't calculated again for the mean values without four-phonon scattering and with one isotope of each element, but is held at 0.15 W/(m K).", "By the fitted force constants, the lowest optical mode at Γ is 19 cm⁻¹, moving the atoms mostly perpendicular to c, with 63% of its kinetic energy on Ag (33% on Ag2 and 30% on Ag1) and 32% on Se; and the lowest mode of the waves that double the cell, at q = (1/2, 0, 1/2), is 19 cm⁻¹, with 68% of its kinetic energy on Ag (43% on Ag2 and 25% on Ag1) and 31% on Se. Under 40 cm⁻¹ the fit can be off by tens of cm⁻¹, and can hide a weak instability. A mode can be low because its atoms are heavy, so these shares needn't show which atom is held most loosely.", "At 300 K its phonons are strongly damped. Heat then also shifts their frequencies, which is left out, and can change the value by a third or more.", "A separate calculation of its harmonic spectrum, by frozen waves, found no imaginary mode at its own wavevectors."]}, "run_times": {"this_property": ["Drawing of randomly displaced supercells: 1 s on 4 vCPUs (AMD EPYC).", "r²SCAN+rVV10 single point, 144 runs: from 7 s (32 atoms, 12 k-points) to 39 s (40 atoms, 12 k-points) on 16 vCPUs, summing to 36 min.", "r²SCAN+rVV10 single point, 38 runs (24 atoms): from 20 s (9 k-points) to 35 s (12 k-points) on 4 vCPUs (Intel Xeon), summing to 17 min.", "r²SCAN DFPT permittivity and Born charges with their ground state (8 atoms, 75 k-points, further k-points of its own for the field's response): 51 s on 16 vCPUs (Intel Xeon).", "phono3py and FourPhonon, phonon Boltzmann transport with three-phonon scattering and randomly sampled four-phonon processes, after a fit of force constants to given forces (8 atoms, 1,210 three-phonon q-points): 2.5 min on 16 vCPUs (AMD EPYC).", "Together these used 12 vCPU-hours."]}}